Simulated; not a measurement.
{"formula": "La4Co4Ga", "space_group": "C2/m", "property": "plasma frequency and Fermi velocity", "method": {"name": "r²SCAN", "program": "The DFT code and BoltzTraP2 26.3.1", "known_error": "In our tests on 28 metals, its plasma frequencies missed the measured ones by 13% in the median and were mostly too high, most of all in the magnets Fe and FeSn, at 1.7 and 2.6 times the measured."}, "notes": ["BoltzTraP2 interpolated the bands from 2910 irreducible k-points. The sums over the Fermi surface are at 300 K, without spin–orbit coupling. The plasma frequency is Drude's, unscreened. All electrons are taken to have one mean free path λ, which isn't calculated. Correlations that make electrons heavier are left out.", "These are the figures of the magnetic order that is given, and can change much with that order.", "The remaining notes are on the crystal's structure and ground state.", "r²SCAN puts the magnetic metals Cr, Fe and Co too low in energy beside many of their compounds, so one that has been made can seem unstable, most of all where that element is among its competing phases.", "r²SCAN can give a metal moments that are too large, or that the real one lacks, and can choose the wrong order."], "values": {"plasma_frequency_eV": 1.68, "rms_fermi_velocity_1e5_m_per_s": 1.77, "resistivity_times_mean_free_path_1e-16_ohm_m2": 33.9, "lowest_plasma_frequency_eV": 1.38, "highest_plasma_frequency_eV": 1.84, "resistivity_times_mean_free_path_along_best_axis_1e-16_ohm_m2": 29.9, "resistivity_times_mean_free_path_along_worst_axis_1e-16_ohm_m2": 45.5}, "structure": {"cell": {"a": 10.799, "b": 4.332, "c": 9.019, "beta": 109.19}, "sites": [["La", "4i", 0.1187, 0, 0.3799], ["La", "4i", 0.2244, 0, 0.8351], ["Co", "4i", 0.441, 0, 0.3664], ["Co", "4i", 0.4741, 0, 0.1242], ["Ga", "2a", 0, 0, 0]], "relaxed_in": "r²SCAN", "starting_structure": "a guess, made by putting other elements into another crystal's structure, and relaxing or resizing it with learned potentials"}, "ground_state": {"method": "r²SCAN", "program": "dft", "energy_above_hull_meV_per_atom": 87, "magnetic_order": "antiferromagnetic"}, "notes_on_the_results": {"notes": ["The plasma frequency is 1.84 eV along b, 1.78 at 8° from c and 1.38 at 8° from the normal to the bc plane, with a root mean square of 1.68. On their own k-mesh, these sums have 0.76 states per eV and atom at the Fermi level.", "The resistivity times λ is 29.9 × 10⁻¹⁶ Ω m² along b, 30.3 at 8° from c and 45.5 at 8° from the normal to the bc plane, with a harmonic mean of 33.9."]}, "run_times": {"this_property": ["r²SCAN single point with band energies, 19 runs (18 atoms, 240 k-points, spin-polarised): from 76 s (bands at 359 k-points) to 4.3 min (bands at 363 k-points) on 16 vCPUs, summing to 58 min.", "BoltzTraP2, band interpolation and Boltzmann transport, 5 runs (18 atoms, 22 bands): from 6 s (55 irreducible k-points) to 58 s (2,910 irreducible k-points) on 4 vCPUs (AMD EPYC), summing to 87 s.", "Together these used 16 vCPU-hours."]}}